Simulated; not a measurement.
{"formula": "Ca4P6O19", "space_group": "P-1", "property": "point defect", "of": {"defect": "interstitial Li"}, "method": {"name": "HSE06 supercell at one k-point, with the atoms held where r²SCAN left them after a search in PBEsol, and corrected for its size", "program": "VASP 6.6.1, with our DFT code for the band gap and the permittivities, and pydefect 0.10.1 for the correction"}, "notes": ["Charges from +1 to −1 were calculated, in a supercell of 116 atoms whose images lie 11.3 Å apart. There, at one mean-value k-point, away from Γ, VASP relaxed seven defect structures with PBEsol, and then, with r²SCAN, the best at each charge that the defect held. A relaxation stops, often at its first step in the second functional, once it is predicted to gain under 4 meV more in the first or 8 meV in the second, and that gain is counted. One that runs out of steps may have up to 50 meV left. The size correction (after Kumagai and Oba) uses a static permittivity of 6.1 to 10.7 by axis.", "Only its likeliest places were calculated, so a lower one may have been missed. Only the nearest neighbours are listed, so longer bonds may be left out.", "The remaining notes are on the crystal's structure and ground state.", "The gap in r²SCAN is typically 20 to 30% too narrow, by our tests."], "caution": "Some of these results are doubtful; see the notes after them.", "structure": {"cell": {"a": 6.872, "b": 9.173, "c": 12.82, "alpha": 109.59, "beta": 99.91, "gamma": 91.63}, "sites": [["Ca", "2i", 0.0264, 0.1837, 0.1478], ["Ca", "2i", 0.0986, 0.6484, 0.3338], ["Ca", "2i", 0.1878, 0.0094, 0.6348], ["Ca", "2i", 0.3537, 0.8716, 0.1223], ["P", "2i", 0.125, 0.1875, 0.88], ["P", "2i", 0.2049, 0.6307, 0.6212], ["P", "2i", 0.2728, 0.0526, 0.3754], ["P", "2i", 0.2857, 0.4621, 0.0923], ["P", "2i", 0.3733, 0.3314, 0.5833], ["P", "2i", 0.465, 0.759, 0.8496], ["O", "2i", 0.0023, 0.1172, 0.9436], ["O", "2i", 0.0061, 0.7753, 0.2126], ["O", "2i", 0.0496, 0.5941, 0.6795], ["O", "2i", 0.1113, 0.0958, 0.2973], ["O", "2i", 0.1286, 0.4324, 0.1523], ["O", "2i", 0.1601, 0.7245, 0.5462], ["O", "2i", 0.1792, 0.9681, 0.4417], ["O", "2i", 0.2197, 0.2677, 0.6307], ["O", "2i", 0.2404, 0.35, 0.9652], ["O", "2i", 0.2891, 0.0892, 0.8369], ["O", "2i", 0.2887, 0.477, 0.5504], ["O", "2i", 0.3066, 0.8138, 0.9163], ["O", "2i", 0.3355, 0.6204, 0.0943], ["O", "2i", 0.3502, 0.1336, 0.1202], ["O", "2i", 0.3892, 0.2156, 0.4635], ["O", "2i", 0.3902, 0.7255, 0.7181], ["O", "2i", 0.4241, 0.6185, 0.3492], ["O", "2i", 0.4378, 0.9725, 0.3201], ["O", "2i", 0.4901, 0.4047, 0.1422]], "relaxed_in": "r²SCAN", "starting_structure": "a calculated one from the Materials Project"}, "values": {"host_band_gap_eV": 7.43, "stable_charges": [1], "further_charges_may_be_stable": true, "transition_levels": []}, "ground_state": {"method": "r²SCAN", "program": "our DFT code", "energy_above_hull_meV_per_atom": 1, "magnetic_order": "none"}, "notes_on_the_results": {"notes": ["VASP then ran HSE06 on three of the defect's structures and on the perfect cell, with the atoms held. Those are the states that were stable in r²SCAN or might become so, and the hybrid hasn't tested any other charge. The valence-band top is the perfect cell's highest level, moved by r²SCAN's step from its k-point to the true top, and the gap of 7.4 eV is HSE06's by our DFT code.", "The study in r²SCAN has these doubts. A charge more negative than 0 would be unusual for this defect, and isn't counted. Whether a charge more negative than +1 is stable isn't known, since that turns on an energy that this method can't give. The hybrid ran only on its structures, so a level beside a charge of −1 isn't settled here either.", "As the Fermi level rises through the gap, the defect's charge seems to go from +1 to −1. (+1/−1) isn't settled, and came out 4.74 eV above the valence-band top and 2.69 eV below the conduction-band bottom. It takes more than one electron at once (negative U), and there the charge 0 lies 1.73 eV higher.", "Counting from the valence-band top, the study from r²SCAN's energies, in the same gap, has (+1/−1) at 4.63 eV. Not all of that study's levels are settled.", "At a charge of +1, it has 5 O at 2.02 to 2.36 Å. At a charge of −1, it has 4 O at 1.99 to 2.15 Å, and one P atom has moved 1.2 Å off its site.", "At a charge of −1 the defect has more electrons than its kind usually holds. The extra electrons may be trapped on the host's atoms beside it, and no run shows whether they would be lower if trapped far away.", "HSE06 often makes so wide a gap too narrow, by a few tenths of an eV or, in the widest, by over 2 eV, so levels may lie further from one edge or both than is given, and one just inside the true gap may be missed."], "on_the_method": {"known_error": "This sort of defect wasn't checked systematically, but donors' levels deeper than 0.1 eV were 0.3 eV from measured ones on average, and anion vacancies' 0.5 eV."}}, "run_times": {"this_property": ["Our DFT code, r²SCAN single point (58 atoms, 18 k-points): 13 s on 16 vCPUs (AMD EPYC).", "Our DFT code, HSE06 single point with band energies (58 atoms, 12 k-points, bands at 1 k-point): 4.4 min on 32 vCPUs (AMD EPYC).", "Our DFT code, r²SCAN single point with band energies (58 atoms, 36 k-points, bands at 4 k-points): 26 s on 16 vCPUs (AMD EPYC).", "Our DFT code, r²SCAN DFPT Γ-point phonons, permittivity and Born charges with their ground state (58 atoms, 18 k-points, further k-points of its own for the field's response): 5.6 min on 16 vCPUs (AMD EPYC).", "pydefect, finite-size charge corrections, 9 runs: 2 to 3 s each on 4 vCPUs, summing to 21 s.", "Its runs, timed or not, include those on the perfect crystal, and the semilocal search for the defect's structures."]}}